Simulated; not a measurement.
{"formula": "BaPt3Ga2", "space_group": "P6/mmm", "property": "electric field gradients and quadrupole couplings", "method": {"name": "r²SCAN", "program": "dft", "known_error": "These runs use's own PAW data, which differ from the ground state's."}, "notes": ["The gradients are for atoms at rest. Vzz is the tensor's principal value of largest size. A coupling is the size of eQVzz/h, for the isotope's tabulated quadrupole moment Q (Stone, IAEA, INDC(NDS)-0833, 2021).", "Spin–orbit coupling is left out, which can move the gradients at and beside Pt. In our tests it moved some heavy elements' by next to nothing, and Bi's in Bi₂Se₃ by over half.", "We haven't compared a gradient at Pt with measurement, so the known error doesn't cover it."], "caution": "Some of these results are doubtful; see the notes after them.", "structure": {"cell": {"a": 5.785, "c": 3.96}, "sites": [["Ba", "1a", 0, 0, 0], ["Pt", "3g", 0.5, 0, 0.5], ["Ga", "2c", "1/3", "2/3", 0]], "relaxed_in": "r²SCAN", "starting_structure": "a calculated one from the Open Quantum Materials Database"}, "values": {"sites": {"Ba": {"Vzz_1e21_V_per_m2": 7.89, "asymmetry": 0.0, "isotope": "137Ba", "quadrupole_coupling_size_MHz": 45.0, "highest_NQR_line_MHz": 22.5}, "Pt": {"Vzz_1e21_V_per_m2": 9.41, "asymmetry": 0.51, "Vzz_axis": "at right angles to c"}, "Ga": {"Vzz_1e21_V_per_m2": -6.85, "asymmetry": 0.0, "isotope": "69Ga", "quadrupole_coupling_size_MHz": 28.3, "highest_NQR_line_MHz": 14.2}}}, "ground_state": {"method": "r²SCAN", "program": "dft", "energy_above_hull_meV_per_atom": 0, "magnetic_order": "none"}, "notes_on_the_results": {"notes": ["By Löwdin's projections in the DFT code, Pt's d orbitals hold 9.03 electrons, and dxy + dx²−y² − (dxz + dyz)/2 − dz² is −0.15, with z along the axis of Vzz. These counts move charge from anions to cations, so they compare only between sites with like neighbours, and to about 0.03 electron. A positive imbalance makes Vzz more positive, but uneven p orbitals, which aren't counted, often outweigh it.", "The gradient at Pt is what is left of large parts that cancel.", "At Ba and Ga, a coarser mesh of k-points may change the gradient by up to a quarter, or by 0.04 × 10²¹ V/m² where it is small."]}, "run_times": {"this_property": ["r²SCAN single point with electric field gradients (6 atoms, 4,116 k-points): 98 s on 4 vCPUs (Intel Xeon).", "r²SCAN single point with electric field gradients on a coarser k-mesh as a check (6 atoms, 1,936 k-points): 15 s on 4 vCPUs (Intel Xeon).", "r²SCAN single point (6 atoms, 1,053 k-points): 16 s on 4 vCPUs (AMD EPYC).", "Together these used 8.6 vCPU-minutes."]}}